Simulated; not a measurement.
{"subject": "Segregation of Ag to the coincidence interface of Mo(110) with O-terminated α-quartz SiO2(0001)", "series": ["Guests at the coincidence interface of Mo(110) with O-terminated α-quartz SiO2(0001), in which the guest changes", "Ag at the interfaces of Mo (bcc), in which the other material or the faces that meet changes"], "method": "Plane-wave PAW r²SCAN, at a cutoff of 540 eV, with no spin–orbit coupling, zero-point energy or entropy. The periodic cell has 203 sites and one guest for every 1.19 nm² of the interface, 9.5 Å from its images. Its size is fixed, and its second interface, whose atoms are held, is 12.6 Å away across the Mo. The learned potential PET-MAD proposed forms at the interface from 48 starts. r²SCAN relaxed 8 of those forms, mostly the likeliest to be lowest. The perfect crystal, in a cell of 128 sites, was searched likewise. The starts had the guest both on sites and in holes, and an atom that it replaces goes to the perfect crystal. A guest beside a vacancy wasn't tried, and a large one may lie lower there. Nor was it tried on the sites of the SiO2 or inside that, where it may lie lower. Relaxations ran to 0.015 eV/Å, looser than the program's default, on 3 k-points with a Gaussian smearing of 0.25 eV. Each energy is a single point on 20 k-points, at a smearing of 0.15 eV, with a search for lower electronic states, extrapolated to no smearing. In those the program solves a few k-points and interpolates to the rest, which isn't its default, and the search's trials take a coarser mesh. The other cells' meshes are about as dense. The other methods are such single points on r²SCAN's lowest structures, scaled to their own volume of Mo: PBEsol (510 eV, lengths × 0.9932) and RPBE (510 eV, lengths × 1.008). Neighbours are an element's atoms up to 1.25 times as far as its nearest. A segregation energy is a form's energy less that of the guest's lowest form in the perfect crystal, so a negative one means that the interface binds it. Whether the guest would dissolve or precipitate isn't tested.", "known_errors": "In our tests on 6 cases at interfaces, twice the area moved the lowest segregation energy by 0.04 eV on average (8% of the mean size, and at most 0.11 eV), and the change in the work of separation by 0.07 eV on average (8% of the mean size, and at most 0.18 eV). Harder searches on other potentials found a form over 0.05 eV lower, in the bulk or at the interface, in none of 20 random cases, and on the faces in 4 of 20. None of those tests had a compound wire or SiO2. ", "lab_check": "Too few measurements could be compared to pass or fail our segregation energies at interfaces. Against the only one, a loosely measured enthalpy at Al's interface with Al₂O₃, r²SCAN bound the guest too weakly, by 57% of the measured size.", "clean_interface": {"method": "r²SCAN", "surface_cells_of_wire_and_partner": [17, 6], "angle_between_their_shortest_lattice_vectors_deg": 4.7, "wire_strain_percent": 0, "partner_principal_strains_percent": [-0.9, -4.3], "wire_thickness_A": 12.6, "partner_thickness_A": 11.2, "wire_atoms_in_a_full_layer": 17, "wire_atoms_added_at_the_interface": -1, "wires_outer_layers": [{"atoms": 16, "spacing_from_the_partners_first_layer_A": 1.59}], "pairs_across_the_interface": {"Mo-O": {"shortest_A": 2.06, "within_2.64_A": {"pairs_per_nm2": 23.5, "mean_A": 2.2}}, "Mo-Si": {"shortest_A": 2.78, "within_3.18_A": {"pairs_per_nm2": 8.4, "mean_A": 3.01}}}, "parted_face": "The faces keep the interface's own arrangement or number of atoms, so they aren't both perfect.", "work_of_adhesion_against_a_perfect_face_J_m2": 6.02, "work_of_parting_one_layer_within_the_wire_J_m2": 5.9, "bonds_that_the_partners_bare_face_formed_A": {"O-O": [1.44, 1.45, 1.61, 1.62]}, "partner": "Every layer of it has distorted, by 0.21 to 0.85 Å.", "found_by": "learned potentials' searches over translations and the number of the wire's atoms, with the lowest forms relaxed in r²SCAN. The orientation and termination were chosen, and the interface was kept sharp."}, "in_the_perfect_crystal": [{"form": "in place of Mo", "r²SCAN": {"site_without_the_guest": {"neighbours": "14 Mo at a mean 2.91 Å", "Voronoi_volume_A3": 15.6}, "guest_to_neighbours_A": {"Mo": [2.79, 2.79, 2.79, 2.79, 2.79, 2.79, 2.79, 2.79, 3.11, 3.11, 3.12, 3.12, 3.12, 3.12]}, "guest_Voronoi_volume_A3": 16.3, "largest_move_of_the_host_A": 0.06, "guest_Bader_charge_e": -0.61}}], "at_the_interface": [{"form": "interstitial, 0.8 Å from the plane", "such_places_per_nm2": 0.84, "r²SCAN": {"nearest_site_of_the_clean_cell_A": 2.64, "guest_to_neighbours_A": {"Mo": [2.73, 2.74, 2.83, 2.85, 2.93, 2.94, 3.01, 3.01, 3.12, 3.15], "O": [3.07, 3.12, 3.12, 3.13, 3.14, 3.18, 3.18], "Si": [3.37, 3.68]}, "guest_Voronoi_volume_A3": 17.3, "largest_move_of_the_host_A": 0.12, "guest_Bader_charge_e": -0.24, "segregation_energy_eV": -1.82}}, {"form": "in place of Mo, 0.6 Å from the plane", "such_places_per_nm2": 0.84, "r²SCAN": {"site_without_the_guest": {"neighbours": "2 O at a mean 2.24 Å and 6 Mo at a mean 2.77 Å", "Voronoi_volume_A3": 15.3}, "guest_to_neighbours_A": {"O": [2.38, 2.53], "Mo": [2.75, 2.79, 2.85, 2.89, 2.91, 2.97, 3.02, 3.12, 3.3]}, "guest_Voronoi_volume_A3": 17.1, "largest_move_of_the_host_A": 0.64, "guest_Bader_charge_e": -0.09, "segregation_energy_eV": -1.23}}, {"form": "in place of Mo, 0.9 Å from the plane", "such_places_per_nm2": 0.84, "r²SCAN": {"site_without_the_guest": {"neighbours": "1 O at a mean 2.12 Å and 10 Mo at a mean 2.86 Å", "Voronoi_volume_A3": 15.0}, "guest_to_neighbours_A": {"O": [2.33, 2.79], "Mo": [2.7, 2.75, 2.78, 2.78, 2.88, 2.91, 3.05, 3.1, 3.21, 3.22], "Si": [2.96]}, "guest_Voronoi_volume_A3": 16.4, "largest_move_of_the_host_A": 0.26, "guest_Bader_charge_e": -0.21, "segregation_energy_eV": -1.21}}, {"form": "in place of Mo, 0.9 Å from the plane", "such_places_per_nm2": 0.84, "r²SCAN": {"site_without_the_guest": {"neighbours": "1 O at a mean 2.13 Å and 10 Mo at a mean 2.84 Å", "Voronoi_volume_A3": 14.9}, "guest_to_neighbours_A": {"O": [2.38, 2.8], "Mo": [2.71, 2.74, 2.77, 2.79, 2.88, 2.89, 3.04, 3.08, 3.16, 3.21], "Si": [2.94]}, "guest_Voronoi_volume_A3": 16.3, "largest_move_of_the_host_A": 0.31, "guest_Bader_charge_e": -0.24, "segregation_energy_eV": -1.16}}, {"form": "in place of Mo, 0.6 Å from the plane", "such_places_per_nm2": 0.84, "r²SCAN": {"site_without_the_guest": {"neighbours": "2 O at a mean 2.26 Å and 6 Mo at a mean 2.76 Å", "Voronoi_volume_A3": 15.3}, "guest_to_neighbours_A": {"O": [2.37, 2.48], "Mo": [2.78, 2.79, 2.8, 2.81, 2.93, 2.98, 2.99, 3.19, 3.29, 3.34]}, "guest_Voronoi_volume_A3": 16.7, "largest_move_of_the_host_A": 0.59, "guest_Bader_charge_e": -0.08, "segregation_energy_eV": -1.13}}, {"form": "interstitial, 1.3 Å from the plane, towards the SiO2", "such_places_per_nm2": 0.84, "r²SCAN": {"nearest_site_of_the_clean_cell_A": 2.17, "guest_to_neighbours_A": {"O": [2.33, 2.37, 2.78, 2.79, 2.85], "Mo": [2.69, 2.7, 3.19, 3.24], "Si": [3.03, 3.04, 3.26, 3.48]}, "guest_Voronoi_volume_A3": 16.2, "largest_move_of_the_host_A": 0.2, "guest_Bader_charge_e": 0.23, "segregation_energy_eV": -0.89}}, {"form": "in place of Mo, 0.7 Å from the plane (the tightest site)", "such_places_per_nm2": 0.84, "r²SCAN": {"site_without_the_guest": {"neighbours": "3 O at a mean 2.34 Å, 7 Mo at a mean 2.78 Å and 1 Si at a mean 2.90 Å", "Voronoi_volume_A3": 14.2}, "guest_to_neighbours_A": {"O": [2.41, 2.68, 2.79], "Mo": [2.72, 2.74, 2.76, 2.82, 2.82, 2.94, 3.01, 3.1, 3.18], "Si": [2.95]}, "guest_Voronoi_volume_A3": 16.4, "largest_move_of_the_host_A": 0.69, "guest_Bader_charge_e": -0.16, "segregation_energy_eV": -0.82}}, {"form": "in place of Mo, 2.9 Å from the plane (the roomiest site)", "such_places_per_nm2": 0.84, "r²SCAN": {"site_without_the_guest": {"neighbours": "13 Mo at a mean 2.93 Å", "Voronoi_volume_A3": 17.5}, "guest_to_neighbours_A": {"Mo": [2.75, 2.77, 2.78, 2.82, 2.86, 2.94, 2.95, 2.99, 3.08, 3.1, 3.28, 3.39, 3.41]}, "guest_Voronoi_volume_A3": 19.4, "largest_move_of_the_host_A": 0.39, "guest_Bader_charge_e": -0.52, "segregation_energy_eV": -0.37}}], "lowest_form": {"segregation_energy_eV": {"r²SCAN": -1.82, "PBEsol": -1.77, "RPBE": -1.54}, "agreement": "The methods agree on the sign. In r²SCAN, PBEsol and RPBE the interface binds the guest. They span 0.28 eV, or 15% of the largest."}, "cohesion": {"method": "The cell is parted between its two materials by 13 Å of vacuum, with a dipole correction, and relaxed. The change in the work of separation is the guest's energy on the faces less that in its lowest form at the interface (Rice and Wang's measure), so a positive one strengthens it and a negative one embrittles it. This is ideal brittle parting, with no plasticity, and it matters only as far as the guest gathers there. r²SCAN relaxed 1 of the potential's forms on the faces. The two materials stay joined at the cell's second interface.", "lab_check": "This sort missed its lab check, of the sign of a guest's effect on adhesion. With the guest in the lowest form that counted on either face, r²SCAN (in some cases r²SCAN+rVV10) had the right sign in 12 of 13 cases where it lowers a measured adhesion, and in 6 of 11 where it raises one (3 of 11 before we found values on oxides' faces unsound, and stopped counting them). With the guest kept on the wire's face those were 9 of 13 and 9 of 11. Most of the measurements are loose, and a bare face can be far more reactive than a real one.", "doubts": ["The bare oxygen-rich face is far more reactive than a real one, and the lowest way of pairing its oxygens wasn't searched for.", "Some of these results are doubtful; see the notes after them."], "with_the_guest_on_the_face_of_the_wire": {"form": "added, 0.3 Å beyond the outermost plane of the face of Mo", "r²SCAN": {"guest_to_neighbours_A": {"Mo": [2.87, 2.87, 2.88, 2.88, 2.94, 2.94, 3.13, 3.13, 3.29, 3.3]}, "largest_move_of_the_host_A": 0.08, "guest_Bader_charge_e": -0.5, "change_in_work_function_eV": 0.12, "segregation_energy_eV": -3.21}, "change_in_work_of_separation_eV_per_guest": {"r²SCAN": -1.39, "PBEsol": -1.4, "RPBE": -1.54}, "at_this_coverage": {"r²SCAN": {"J_m2": -0.19, "percent_of_the_clean_work": -3.1}}, "agreement": "The methods agree on the sign. In r²SCAN, PBEsol and RPBE it lowers the work of this parting, which may not be the easiest. They span 0.15 eV, or 10% of the largest."}, "with_the_guest_on_the_face_of_the_other_material": "No value is given. That parting may be the easier one.", "notes_on_the_results": {"doubts": ["In r²SCAN, PBEsol and RPBE, on the faces, the cell without the guest is magnetic, and the guest can change its moments.", "The clean Mo parts more easily within itself, so this isn't where the joint would break, and its own atoms may also gain by staying on the other face.", "So its faces are metastable, and the value of a guest that disturbs them is unsure by up to about 4.3 eV."]}}, "structure": {"about": "The lowest form at the interface, relaxed in r²SCAN, in Å, from the guest outwards. The interface is normal to z.", "cell": [[-5.457, 7.718, 0.0], [-11.824, -5.145, 0.0], [0.071, -0.825, 23.797]], "atoms": "Ag 0.00 0.00 0.00; Mo 0.92 1.32 -2.21; Mo -0.91 -1.33 -2.22; Mo 1.01 -2.64 -0.10; Mo -0.98 2.67 -0.07; Mo 2.93 0.05 0.11; Mo -2.93 -0.06 0.10; Mo -1.63 -2.53 0.03; Mo 1.65 2.52 0.08; O 0.03 -2.54 1.72; O 2.29 1.18 1.75; Mo -1.82 1.26 -2.20; O -2.27 1.61 1.41; O 2.30 -1.60 1.41; O -2.33 -1.23 1.71; Mo 1.85 -1.28 -2.21; O -0.01 2.63 1.78; O -0.53 0.41 3.11; Si -1.13 1.81 2.61; Si 1.32 -2.20 2.64; O 0.96 -1.40 3.99; Mo -3.59 -1.32 -2.25; Mo 3.61 1.30 -2.24; Mo 0.01 0.00 -4.47; Mo 0.00 3.85 -2.27; Mo -3.67 2.57 0.00; Mo 0.01 -3.87 -2.27; Mo 3.69 -2.57 0.01; Si -0.04 -0.23 4.50; Si -3.05 -2.42 2.56; Si 3.16 2.28 2.60; O -1.75 2.43 3.96; O 3.50 3.36 1.41; O -3.45 -3.44 1.34; Mo -0.91 -5.01 -0.21; Mo 0.93 5.01 -0.20; O -2.00 -3.15 3.54; O 2.19 -3.43 3.18; Mo -4.53 1.29 -2.22; Mo 4.55 -1.30 -2.20; Mo -2.72 3.85 -2.25; Mo -2.72 -0.01 -4.46; Mo -0.90 2.55 -4.47; Mo 2.75 3.86 -2.23; Mo 4.57 2.54 -0.19; Mo 2.74 -0.01 -4.46; Mo 0.92 -2.57 -4.47; Mo -4.56 -2.57 -0.21; Mo -2.73 -3.88 -2.23; O 2.27 2.96 3.75; Mo -5.35 -0.17 -0.10; Mo 5.36 0.15 -0.04; Mo 1.83 2.57 -4.47; Mo -1.80 -2.59 -4.47; O 0.77 0.78 5.46; O -1.29 -0.75 5.39; O -4.66 0.62 3.34; O 4.46 1.65 3.32; O -4.30 -1.96 3.47; O -5.19 2.46 1.54; O 5.22 -2.42 1.55; O 4.93 -0.90 3.67; Mo -3.62 2.56 -4.45; O 3.34 0.36 5.32; Mo 3.64 -2.58 -4.46; Si -2.77 3.55 4.52; Mo 3.65 5.30 0.10; Si 4.66 0.49 4.44; Si -4.77 -0.67 4.32; Mo -3.67 -5.34 0.11; Si -5.84 1.35 2.52; Si 1.93 4.35 4.50; Si -1.98 -4.49 4.43; O 1.72 5.50 3.38; Si 6.00 -1.45 2.58; Si 2.12 0.63 6.34; O -6.57 0.25 1.57; O 0.59 4.13 5.33; O 6.60 -0.24 1.65; O -3.86 -0.36 5.60; Si -2.47 -0.27 6.39; Mo 0.92 1.26 -6.67; Mo 0.91 5.14 -4.47; Mo -0.90 -1.29 -6.69; Mo -4.54 -2.58 -4.48; Mo -0.90 -5.15 -4.47; Mo 4.55 2.56 -4.48; Mo -6.38 -1.28 -2.26; Mo 6.39 1.26 -2.25; O -1.42 -5.73 3.56; Mo -1.81 1.29 -6.67; Mo 1.83 -1.30 -6.68; Mo -5.45 0.00 -4.47; Mo 5.46 -0.01 -4.48; O -1.08 -4.17 5.72; O -4.05 2.91 5.27; O 3.48 -3.24 5.58; O -2.28 1.24 6.93; O 0.88 -2.83 6.90; O 2.04 -0.59 7.38; Si 0.38 -4.26 6.38; Mo -3.63 -1.29 -6.68; Mo 3.63 1.29 -6.69; Mo -7.29 1.29 -2.21; Mo 0.01 -3.88 -6.68; Mo 0.01 3.86 -6.69; Mo 3.64 5.15 -4.47; Mo 7.30 -1.31 -2.21; Mo -3.63 -5.16 -4.47; O -3.46 -4.90 4.89; Si -0.58 4.36 6.40; O 2.36 1.98 7.20; O 3.11 4.73 5.52; O -6.27 -0.89 4.82; O 5.89 0.82 5.42; O -0.61 3.14 7.45; Mo -4.55 1.27 -6.69; O -2.58 -1.23 7.67; Mo -2.72 3.86 -6.69; Mo -2.73 -3.86 -6.69; Mo 2.72 3.86 -6.72; Mo 4.57 -1.30 -6.70; Si 1.51 -1.92 8.07; Si -1.45 1.94 8.13; O -4.06 -3.21 6.81; Si -4.49 -4.58 6.08; O -0.51 0.84 8.80; Mo -0.01 -0.01 -8.90; O 4.67 3.10 7.00; O 5.13 -1.98 7.21; Si -3.43 -2.52 8.12; Si 3.68 2.37 8.05; O 0.33 -1.61 9.12; Mo -0.86 2.55 -8.92; Mo -2.70 -0.01 -8.93; Mo -6.37 -1.30 -6.70; Mo 2.74 -0.03 -8.93; Mo 6.38 1.27 -6.70; Mo 0.88 -2.57 -8.94; Mo -1.79 -2.58 -8.87; Mo 1.80 2.58 -8.91; Si -7.23 -0.70 6.10; O -5.16 2.50 7.66; O 2.73 -2.62 8.88; O 4.27 1.02 8.71; O -2.36 -3.48 8.83; O -6.80 0.56 7.01; Si -0.07 -0.26 9.90; O -2.40 2.57 9.28; Mo -3.61 2.57 -8.89; Mo -7.27 1.27 -6.71; Mo 7.30 -1.30 -6.72; Mo 3.67 -2.59 -8.95; O 1.61 4.90 8.76; O 7.36 -0.66 7.13; Si -6.05 1.29 8.24; O -5.02 0.34 9.00; Mo 4.57 2.53 -8.91; Mo -4.56 -2.57 -8.95; Mo 0.88 5.16 -9.01; Mo 5.44 0.03 -8.90; Si 6.39 -1.51 8.11; O 3.47 3.35 9.29; O -4.64 -2.19 9.14; Mo -5.48 0.01 -8.95; O 1.18 0.36 10.71; Mo -3.62 -5.17 -8.94; Mo 3.67 5.13 -9.00; O -1.22 -0.68 10.98; Si 3.04 -3.71 10.03; Si 2.36 4.25 10.02; O -1.67 -5.90 9.33; Si 4.94 0.35 10.01; O 6.06 -0.60 9.38; Si -2.21 -4.54 10.01; Mo 1.71 -1.35 -11.01; Mo 0.97 1.21 -11.14; Si -5.00 -0.89 10.04; Mo -1.76 1.29 -11.07; Mo -6.38 2.57 -8.94; Mo -0.97 -1.28 -11.22; O 1.54 3.26 11.03; Mo 3.53 1.25 -11.00; Mo -3.61 -1.21 -10.98; O 4.00 -0.58 10.98; Mo 0.03 -3.95 -11.12; O -3.87 -0.71 11.18; O -1.15 -3.96 11.16; Mo -2.70 3.77 -10.98; O 1.88 -3.70 11.20; Mo 2.71 3.68 -11.04; Mo -0.04 3.96 -11.29; Mo -2.67 -3.76 -11.05; Mo -4.56 1.36 -11.00; O 4.43 -3.43 10.85; Mo 4.61 -1.25 -11.32; O -3.54 -4.74 10.90; O 5.63 1.42 11.04; O 3.00 5.34 11.06; O -6.38 -0.95 10.90; Mo 5.29 3.76 -11.26; Mo 6.54 1.30 -11.16; Mo 7.19 -1.13 -11.05; Mo -7.28 1.12 -11.29"}, "run_times": ["relaxations with the learned potential PET-MAD, which propose the guest's sites, 3 runs (128 to 203 atoms): 97 to 1,221 s each on 16 vCPUs (AMD EPYC, Intel Xeon).", "r²SCAN relaxation, 4 runs (128 to 129 atoms): 162 to 1,469 s each on 8 vCPUs (AMD EPYC, Intel Xeon).", "r²SCAN single point, with a search for lower electronic states, in the DFT code, 2 runs (128 to 203 atoms): 38 to 187 s each on one H200.", "r²SCAN single point, with a search for lower electronic states, in the DFT code, 3 runs (128 to 204 atoms): 39 to 211 s each on one H100.", "PBEsol stresses of the perfect crystal, for its lattice, in the DFT code (1 atoms): 5 s on 16 vCPUs (AMD EPYC).", "PBEsol single point, with a search for lower electronic states, in the DFT code, 5 runs (128 to 204 atoms): 29 to 116 s each on one H100.", "PBEsol single point, with a search for lower electronic states, in the DFT code (128 atoms): 36 s on one H200.", "RPBE stresses of the perfect crystal, for its lattice, in the DFT code (1 atoms): 4 s on 16 vCPUs (AMD EPYC).", "RPBE single point, with a search for lower electronic states, in the DFT code, 3 runs (128 to 204 atoms): 20 to 142 s each on one H100.", "RPBE single point, with a search for lower electronic states, in the DFT code, 3 runs (128 to 203 atoms): 29 to 124 s each on one H200.", "r²SCAN relaxation, 2 runs (203 atoms): 14 to 48 s each on one H200.", "r²SCAN relaxation, 12 runs (203 to 204 atoms): 256 to 719 s each on 16 vCPUs (AMD EPYC, Intel Xeon, Intel Xeon 6975P-C).", "r²SCAN single point, with a search for lower electronic states, in the DFT code, 2 runs (204 atoms): 826 to 945 s each on 32 vCPUs (AMD EPYC, Intel Xeon).", "r²SCAN single point, with a search for lower electronic states, in the DFT code, 6 runs (203 atoms): 1,341 to 5,399 s each on 16 vCPUs (Intel Xeon).", "r²SCAN relaxation, 2 runs (203 to 204 atoms): 52 to 58 s each on one H100."]}